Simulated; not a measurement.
{"formula": "Bi12TiO20", "space_group": "I23", "property": "the gap and the moments in a hybrid functional", "method": {"name": "a hybrid functional, starting from the crystal as relaxed in r²SCAN", "program": "dft", "settings": {"hybrid": "r2SCANh"}, "run_in": "r²SCANh", "as_run": ["The DFT code calculated the crystal as relaxed in r²SCAN, with no atom moved, in r²SCANh, which has 10% exact exchange at every range, with the rest of exchange and correlation from r²SCAN."], "in_general": "Bands and any moments are made self-consistent in the hybrid from the ground state's magnetic order, with atoms held and without spin–orbit coupling. The less a crystal screens, the more exact exchange it needs. In our tests against 125 nonmagnetic solids' measured gaps, HSE06 was mostly nearer where PBE0 gave under 5 eV, which averaged 0.5 too wide. PBE0 was nearer above. Beyond 6.5 eV both fell short. The DFT code gives the levels and the moments, and our own scripts find the band edges among them.", "caveats": ["Spin–orbit coupling, which is left out, may narrow this gap. In our tests on 266 insulators with bismuth, pooled over methods from PBE and r²SCAN to hybrids and G₀W₀, it took 0.45 eV off the gap in the median, and up to 1.7."]}, "notes": ["The DFT code calculated the crystal as relaxed in r²SCAN, with no atom moved, in r²SCANh, which has 10% exact exchange at every range, with the rest of exchange and correlation from r²SCAN."], "values": {"band_gap_by_r²SCANh_in_eV": 3.52}, "structure": {"cell": {"a": 10.217}, "sites": [["Bi", "24f", 0.0159, 0.1769, 0.3189], ["Ti", "2a", 0, 0, 0], ["O", "8c", 0.1932, 0.1932, 0.1932], ["O", "8c", 0.3967, 0.3967, 0.3967], ["O", "24f", 0.0125, 0.3667, 0.7478]], "relaxed_in": "r²SCAN", "starting_structure": "a calculated one from the Materials Project"}, "notes_on_the_results": {"notes": ["Band gap (r²SCANh): 3.52 eV, indirect, from Γ to H. The least direct gap is 3.93 eV, at a point near k = (0.59, 0.03, 0). Spin–orbit coupling, which is left out, may narrow this gap. In our tests on 266 insulators with bismuth, pooled over methods from PBE and r²SCAN to hybrids and G₀W₀, it took 0.45 eV off the gap in the median, and up to 1.7. r²SCAN's own gap is 2.86 eV, and its least direct gap is 3.26 eV. Here k is in the reciprocal axes of the conventional cell."]}, "run_times": {"this_calculation": ["r²SCANh single point with band energies (33 atoms, 3×3×3 k-mesh, bands at 4 k-points): 2.9 min on 16 vCPUs (AMD EPYC)."]}}